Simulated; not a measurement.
{"formula": "NaCeCuTe3", "space_group": "Cmcm", "property": "band gap", "method": {"name": "HSE06, without phonons or spin–orbit coupling, but for the values that name the coupling", "program": "dft", "known_error": "In our three tests on gaps that end in an empty f level, HSE06 without spin–orbit coupling lay 0 to 1.1 eV above the measured optical gap."}, "notes": ["HSE06's band edges were sought on its k-mesh, at points where the ground state's bands lie at or near their edges, and where its own levels pointed to a narrower gap. So a place that symmetry doesn't fix is usually taken from those bands, and is only rough.", "The change that spin–orbit coupling makes to the gap is from HSE06 made self-consistent with it.", "Coordinates of k are in the reciprocal axes of the conventional cell.", "The remaining notes are on the crystal's structure and ground state.", "r²SCAN leaves the 4f electron of trivalent Ce at the Fermi level, which can make an insulator a metal. A partly filled 4f shell has several states in r²SCAN, and a calculation can end in one that is up to 0.1 eV per atom above the lowest."], "caution": "The crystal's structure or ground state is in some doubt; see the notes after the results.", "structure": {"cell": {"a": 4.293, "b": 14.34, "c": 11.398}, "sites": [["Na", "4c", 0, 0.2425, 0.25], ["Ce", "4a", 0, 0, 0], ["Cu", "4c", 0, 0.5258, 0.25], ["Te", "4c", 0, 0.9176, 0.25], ["Te", "8f", 0, 0.3594, 0.5734]], "relaxed_in": "r²SCAN+rVV10", "starting_structure": "a calculated one from the Alexandria database"}, "values": {"band_gap_eV": 1.13, "gap_type": "indirect", "valence_top_at": "zone-boundary point k = (0, 1, 0)", "conduction_bottom_at": "near k = (0.33, 1, 0)", "least_direct_gap_eV": 1.27, "least_direct_gap_at": "zone-boundary point k = (0, 1, 0)", "band_gap_with_spin_orbit_eV": 0.93, "least_direct_gap_with_spin_orbit_eV": 1.12}, "ground_state": {"method": "r²SCAN+rVV10", "program": "dft", "energy_above_hull_meV_per_atom": 43, "band_gap_eV": 0.55, "band_gap_with_spin_orbit_eV": 0.44, "magnetic_order": "none"}, "notes_on_the_results": {"notes": ["The remaining notes are on the crystal's structure and ground state.", "Its Ce comes out tetravalent, with no moment, which is doubtful in a compound without N, O, F or Cl: in our tests Ce was trivalent in all 30 such compounds that had a gap and a measured structure, though most of their formulas ask for that. So the real crystal, if it exists, may have moments on Ce, and then a narrower gap or none, whatever the method's usual error."]}, "run_times": {"this_property": ["HSE06 single point with band energies, 2 runs (12 atoms): 53 s (12 k-points, bands at 1 k-point) and 6.0 min (81 k-points, bands at 9 k-points) on 16 vCPUs (AMD EPYC).", "HSE06+SOC single point with band energies (12 atoms, 12 k-points, bands at 1 k-point): 8.4 min on 32 vCPUs (Intel Xeon).", "Together these used 6.3 vCPU-hours."]}}